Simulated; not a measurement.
{"title": "The resistivity that dilute Se adds to Nb", "method": "Plane-wave PAW DFT in our DFT code, at 570 eV with a Fermi–Dirac smearing of 0.1 eV. In a small cell of 64 sites, r²SCAN relaxed each defect from one or more shaken starts with no symmetry, and the lowest end was searched for lower electronic and magnetic states in each functional but LAK, which is run without spin, and only where r²SCAN finds no moment. A moment that gains under 0.01 eV is dropped. That form, and up to two within 0.2 eV of it, were then relaxed with their symmetry held in a large cell of 216 sites at the crystal's own lattice, which chose between them. The resistivity is that of a lone defect in the infinite metal, to all orders in the large cell's self-consistent potential (on 4×4×4 k-points), and is averaged over its equivalent sites and orientations. One at.% is one defect for each 100 of the crystal's atoms. PBEsol, RPBE and LAK take the same structure, scaled to their own volume of the crystal. It's the cold, dilute limit, with no phonons, clusters or Kondo effect, and with no spin–orbit coupling unless that is named.", "our tests": "In our r²SCAN tests on about ten symmetric defects in six good metals, a denser mesh or a smearing of 0.04 eV changed the resistivity by at most 2%, and a cell of half the size by at most 4% (or 5% for one very weak scatterer). On 28 impurities' places, about twice as many fresh starts of the same kinds found nothing lower by more than about 0.01 eV, but other kinds of start often did. The functionals' spread is no bound on the error. Where H, B, C, N, O, F, P, S, Cl or Ar stands for a host atom, it was also searched from farther off that site. That found a lower form or pair at about one site in five, as their records say. Other guests had that search only in a few roomy hosts. About 600 of the searched sites also had a wider search in VASP, which led to a still lower form or pair at about 4% of them, so some of the rest probably have one too.", "lab check": "This method passed its lab check on elemental metals. The main method differed from the measured residual resistivities of 67 solutes and vacancies, in 12 elemental metals, by 30% on average, where our limit for passing is 35%. The 6 vacancies were off by a factor of 1.6 on average (5 too high), and the 12 solutes in cobalt by a factor of 1.6 on average (11 too low). The worst was a magnetic solute, too low by a factor of 4.9 in r²SCAN, but within a quarter in three other functionals. The main method differed from 6 less certain values, among them Ru's only two, by a factor of 2.3 on average. We found no measurement for Rh, Ir or a compound.", "host": {"formula": "Nb", "structure": "bcc", "space group": "Im-3m (229)", "a, b and c in r²SCAN, Å": [3.304, 3.304, 3.304]}, "defects": [{"defect": "Se on the Nb site", "the added resistivity in the dilute limit, in µΩ·cm per at.%, as a mean over directions": {"r²SCAN": 5.47, "PBEsol": 5.26, "RPBE": 5.51, "LAK": 5.9}, "the methods' range, as % of their mean": 12, "that resistivity from the small cell, in r²SCAN": {"relaxed": 5.41, "with the host's atoms left on their sites": 5.17}, "the relaxed defect, in r²SCAN": {"nearest atoms' distances from it, Å (and those of their sites in the perfect crystal)": ["8 Nb at 2.86 (2.86)", "6 Nb at 3.31 (3.30)"], "largest move of a host atom, Å": 0.02, "swelling of the crystal at a fixed number of sites, Å³, from the stress": -2.8, "Bader charge, e": -1.18}, "search": {"starts": 1}}], "series": ["The resistivity of Se in place of an atom in conductors for wiring", "The resistivity of foreign atoms on the Nb site of Nb"], "structures, in r²SCAN": {"crystal": {"primitive vectors, Å": [[-1.6522, 1.6522, 1.6522], [1.6522, -1.6522, 1.6522], [1.6522, 1.6522, -1.6522]], "atoms, Å": ["Nb 0 0 0"], "supercell, in primitive vectors": [[6, 0, 0], [0, 6, 0], [0, 0, 6]]}, "Se on the Nb site": {"place in the crystal, Å": [0.0, 0.0, 0.0], "nearest atoms, from there": ["Se 0 0 0", "Nb 1.654 1.654 -1.654", "Nb -1.654 -1.654 1.654", "Nb 1.654 -1.654 1.654", "Nb -1.654 1.654 -1.654", "Nb -1.654 1.654 1.654", "Nb 1.654 1.654 1.654", "Nb 1.654 -1.654 -1.654", "Nb -1.654 -1.654 -1.654", "Nb 3.309 0 0", "Nb -3.309 0 0", "Nb 0 3.309 0", "Nb 0 0 3.309", "Nb 0 -3.309 0", "Nb 0 0 -3.309", "Nb 0 -3.298 3.298", "Nb 0 3.298 -3.298", "Nb -3.298 0 3.298", "Nb 3.298 3.298 0", "Nb 3.298 0 3.298", "Nb -3.298 3.298 0", "Nb 0 3.298 3.298", "Nb 0 -3.298 -3.298", "Nb 3.298 0 -3.298", "Nb 3.298 -3.298 0", "Nb -3.298 0 -3.298", "Nb -3.298 -3.298 0"]}}, "run_times": ["r²SCAN relaxation of the perfect crystal in our DFT code (1 atoms): 4 s on 8 vCPUs (AMD EPYC).", "r²SCAN relaxations from several starts, without symmetry, in our DFT code (64 atoms): 860 s on 16 vCPUs (Intel Xeon).", "r²SCAN search for lower electronic states in our DFT code (64 atoms): 524 s on 16 vCPUs (Intel Xeon 6975P-C).", "PBEsol stresses of the perfect crystal, for its volume, in our DFT code (1 atoms): 7 s on 8 vCPUs (AMD EPYC).", "PBEsol search for lower electronic states in our DFT code (64 atoms): 354 s on 16 vCPUs (Intel Xeon 6975P-C).", "RPBE stresses of the perfect crystal, for its volume, in our DFT code (1 atoms): 7 s on 8 vCPUs (AMD EPYC).", "RPBE search for lower electronic states in our DFT code (64 atoms): 531 s on 16 vCPUs (Intel Xeon 6975P-C).", "r²SCAN relaxation in our DFT code (216 atoms): 469 s on 16 vCPUs (AMD EPYC 9755).", "r²SCAN residual resistivity in our DFT code, 3 runs (64 to 216 atoms): 98 to 757 s each on 16 vCPUs (Intel Xeon 6975P-C).", "PBEsol residual resistivity in our DFT code (216 atoms): 921 s on 16 vCPUs (AMD EPYC 9755).", "RPBE residual resistivity in our DFT code (216 atoms): 956 s on 16 vCPUs (AMD EPYC 9755).", "LAK stresses of the perfect crystal, for its volume, in our DFT code (1 atoms): 10 s on 8 vCPUs (AMD EPYC).", "LAK residual resistivity in our DFT code (216 atoms): 1,168 s on 16 vCPUs (AMD EPYC 9755).", "r²SCAN single point on the perfect supercell in our DFT code, 2 runs (64 to 216 atoms): 40 to 60 s each on 16 vCPUs (AMD EPYC, Intel Xeon).", "PBEsol single point on the perfect supercell in our DFT code (216 atoms): 57 s on 16 vCPUs (AMD EPYC).", "RPBE single point on the perfect supercell in our DFT code (216 atoms): 57 s on 16 vCPUs (AMD EPYC).", "r²SCAN stresses of the perfect crystal, for its volume, in our DFT code (1 atoms): 8 s on 8 vCPUs (AMD EPYC)."]}